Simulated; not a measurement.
{"reaction": "GeCl3(OMe) → GeCl3 + OMe", "what": "Loss of OMe from trichloro(methoxy)germane as a radical, in the gas", "ligands": {"OMe": "methoxo"}, "about": "Each species is calculated as one uncharged molecule in vacuum, in its lowest form found, whatever its form in a real solid, liquid or vapour. Molecules are chosen to fill series, and some have never been made.", "series": ["Loss of OMe from MCl3(OMe) as a radical, in the gas", "Loss of X from GeCl3X as a radical, in the gas", "Loss of OMe from Ge(OMe)Z3 as a radical, in the gas"], "method": {"program": "The DFT code, in Gaussian basis sets, with all electrons and scalar relativity (X2C).", "structures": "Shapes, conformers and spins were searched with the learned potential OrbMol-v2. The lowest few of each spin were then relaxed in PBE0-D3(BJ), which also gave the harmonic vibrations. That used x2c-TZVPPall on C and H, and the energies' basis on other atoms.", "energies": "Single points on those structures, each with a search for lower electronic states, in x2c-TZVPPall (quadruple zeta from K on) with added diffuse functions, and with no counterpoise correction. Open shells are unrestricted, and so is a singlet where that lowers it. Each species has the spin that is lowest in ωB97M-V, which is the main method. ωB97M(2) is a double hybrid.", "CCSD(T)": "On restricted Hartree–Fock orbitals, in x2c-TZVPPall, plus MP2's change on going to x2c-QZVPPall with added diffuse functions. Hf to Hg instead have cc-pwCVTZ-PP and cc-pwCVQZ-PP, with core potentials. The valence is correlated, with any shells just under it, and the rest is frozen. It isn't extrapolated to a complete basis.", "thermal_terms": "An ideal gas at 1 bar, of rigid rotors with PBE0-D3(BJ)'s unscaled harmonic vibrations. The entropy of modes under about 100 cm⁻¹ is damped by Grimme's formula. Only one conformer counts, so entropies and free energies of floppy molecules are rough. All the methods share these terms, and the spin–orbit shift.", "charges_and_bond_orders": "Intrinsic charges and spin populations come from the DFT code's own form of intrinsic atomic orbitals, and bond orders are Wiberg–Mayer indices in similar orbitals.", "spin_orbit_coupling": "Only degenerate radicals' first-order lowering is counted, from their PBE0 orbitals, or for a free atom from the DFT code's built-in PBE atom."}, "check_against_measurements": "This reaction counts as unchecked, as the check had too few cases like it. On 36 measured main-group bond enthalpies (nearly all to H, halogens or alkyls, and none of them to Ga or In), ωB97M-V is off by a mean of 10 kJ/mol (3.1%), and passes the marks that were set beforehand.", "check_of_the_search": "Of 139 random reactions that were searched again, with 2.5 times the effort and other random starts, 0 of 263 species and 2 of 32 saddles came out over 4 kJ/mol lower. The largest fall in a barrier was 41 kJ/mol (13%). The reaction enthalpies moved by a mean of 0.1 kJ/mol (0.04%). That leaves out 1 whose repeat hadn't ended.", "products_less_reactants": {"enthalpy_at_298_K_kJ_per_mol": {"ωB97M-V": 347.6, "PBE0-D3(BJ)": 331.2, "r²SCAN-D4": 325.6, "ωB97M(2)": 366.2, "CCSD(T)": 370.3}, "agreement": "The 5 values agree on its sign. They span 45 kJ/mol, or 13% of ωB97M-V's.", "its_parts_kJ_per_mol": {"ωB97M-V electronic energy": 363.0, "spin–orbit shift": -0.8, "PBE0-D3(BJ) zero-point energy": -17.2, "heating to 298 K": 2.5}, "PBE0-D3(BJ)_entropy_at_298_K_J_per_mol_K": 170, "ωB97M-V_Gibbs_energy_at_1_bar_kJ_per_mol": {"298 K": 297, "500 K": 261, "700 K": 226}, "D3(BJ)_dispersion's_part_of_PBE0's_value_kJ_per_mol": 9.2}, "the_broken_bond_in_PBE0-D3(BJ)": {"ligand": "OMe", "distances_Å": {"Ge–O": 1.738}, "bond_order": 0.81, "relaxed_force_constant_N_per_m": 429, "ligand's_intrinsic_charge_e": -0.37, "ligand's_Bader_charge_e": -0.57, "electronic_energy_to_part_the_unrelaxed_fragments_kJ_per_mol": 355, "their_relaxation_afterwards_kJ_per_mol": {"the rest": -3, "the ligand": -7}}, "ceilings_on_the_rate": {"method": "A rough ceiling, as no path was searched: the equilibrium constant, times the rate at which the two products would rejoin if every collision of hard spheres 5 Å across did so, and at most kT/h. A barrier to rejoining, a change of spin or the need to line up makes the real rate lower, perhaps by powers of ten. It's the forward rate alone, in the high-pressure limit, so a small molecule at a reactor's pressure can be far slower, and a surface far faster. The rates aren't checked against measurements, and an error of 10 kJ/mol changes one 8-fold at 300 °C. The methods share their entropies, whose error can be tenfold too, and isn't in the spread.", "200 °C": {"log10_of_the_rate_per_s": {"ωB97M-V": -19.5, "PBE0-D3(BJ)": -17.7, "r²SCAN-D4": -17.1, "ωB97M(2)": -21.5, "CCSD(T)": -22.0}, "spread_across_methods_in_powers_of_ten": 4.9, "in_ωB97M-V": {"set_by": "the products' parting", "ΔH_kJ_per_mol": 347, "log10_of_the_prefactor_of_exp(−ΔH/RT)_per_s": 18.8}}, "300 °C": {"log10_of_the_rate_per_s": {"ωB97M-V": -12.8, "PBE0-D3(BJ)": -11.3, "r²SCAN-D4": -10.8, "ωB97M(2)": -14.5, "CCSD(T)": -14.9}, "spread_across_methods_in_powers_of_ten": 4.1, "in_ωB97M-V": {"set_by": "the products' parting", "ΔH_kJ_per_mol": 346, "log10_of_the_prefactor_of_exp(−ΔH/RT)_per_s": 18.7}}, "400 °C": {"log10_of_the_rate_per_s": {"ωB97M-V": -8.1, "PBE0-D3(BJ)": -6.8, "r²SCAN-D4": -6.4, "ωB97M(2)": -9.6, "CCSD(T)": -9.9}, "spread_across_methods_in_powers_of_ten": 3.5, "in_ωB97M-V": {"set_by": "the products' parting", "ΔH_kJ_per_mol": 345, "log10_of_the_prefactor_of_exp(−ΔH/RT)_per_s": 18.6}}}, "species": [{"species": "GeCl3(OMe)", "name": "trichloro(methoxy)germane", "formula": "CH3Cl3GeO", "spin": "singlet", "starts_relaxed": {"by the learned potential": 16, "by DFT, until clearly higher": 2}, "in_PBE0-D3(BJ)": {"bonds_to_the_centre": [{"ligand": "Cl", "count": 1, "distances_Å": {"Ge–Cl": 2.105}, "bond_order": 0.92, "relaxed_force_constant_N_per_m": 286, "ligand's_intrinsic_charge_e": -0.26}, {"ligand": "Cl", "count": 2, "distances_Å": {"Ge–Cl": 2.124}, "bond_order": 0.87, "relaxed_force_constant_N_per_m": 262, "ligand's_intrinsic_charge_e": -0.29}, {"ligand": "OMe", "count": 1, "distances_Å": {"Ge–O": 1.738}, "bond_order": 0.81, "relaxed_force_constant_N_per_m": 429, "ligand's_intrinsic_charge_e": -0.37}], "angles_degrees": {"Cl–Ge–Cl": [108, 110], "Cl–Ge–O": [107, 111]}, "centre's_charge_e": {"intrinsic": 1.2, "Bader": 2.12}, "dipole_moment_D": 1.65, "highest_filled_level_eV": -8.97, "orbital_gap_eV": 7.07, "zero_point_energy_kJ_per_mol": 122.4, "entropy_at_298_K_J_per_mol_K": 399, "strongest_harmonic_infrared_bands_[cm⁻¹,km/mol]": [[443, 93], [464, 95], [676, 62], [1094, 200], [3032, 41]], "atoms_Å": "Ge 0.000 0.000 0.000; Cl -1.016 0.434 -1.792; Cl -0.327 1.535 1.431; Cl 2.091 -0.141 -0.346; C -0.118 -2.055 1.787; O -0.626 -1.515 0.575; H 0.954 -2.259 1.714; H -0.303 -1.385 2.631; H -0.645 -2.992 1.957"}}, {"species": "GeCl3", "name": "germanium trichloride", "formula": "Cl3Ge", "spin": "doublet", "⟨S²⟩_in_ωB97M-V": 0.754, "starts_relaxed": {"by the learned potential": 16, "by DFT, until clearly higher": 3}, "in_PBE0-D3(BJ)": {"bonds_to_the_centre": [{"ligand": "Cl", "count": 3, "distances_Å": {"Ge–Cl": 2.149}, "bond_order": 0.96, "relaxed_force_constant_N_per_m": 230, "ligand's_intrinsic_charge_e": -0.26}], "angles_degrees": {"Cl–Ge–Cl": [109]}, "centre's_charge_e": {"intrinsic": 0.78, "Bader": 1.49}, "centre's_intrinsic_spin_population": 0.59, "dipole_moment_D": 1.15, "highest_filled_level_eV": -7.64, "orbital_gap_eV": 2.95, "zero_point_energy_kJ_per_mol": 9.8, "entropy_at_298_K_J_per_mol_K": 336, "strongest_harmonic_infrared_bands_[cm⁻¹,km/mol]": [[128, 3], [162, 4], [379, 9], [418, 183]], "atoms_Å": "Ge 0.000 0.000 0.000; Cl 1.586 -1.138 -0.899; Cl 0.638 2.044 0.179; Cl -0.378 -0.783 1.965"}}, {"species": "OMe", "name": "methoxyl radical", "formula": "CH3O", "smiles": "C[O]", "spin": "doublet", "⟨S²⟩_in_ωB97M-V": 0.754}], "run_times": ["search over shapes, conformers and spins, with the learned potential OrbMol-v2, 3 runs (4 to 9 atoms): 15 to 20 s each on 4 vCPUs (AMD EPYC).", "PBE0-D3(BJ) relaxations and vibrations, in the DFT code, 3 runs (4 to 9 atoms): 26 to 348 s each on 4 vCPUs (AMD EPYC).", "single points in four functionals, with PBE0's charges and bond orders, in the DFT code, 3 runs (4 to 9 atoms): 17 to 92 s each on 4 vCPUs (AMD EPYC).", "CCSD(T) in a triple-zeta basis, and MP2 in a quadruple-zeta one, in the DFT code (9 atoms): 47 s on 16 vCPUs (AMD EPYC).", "CCSD(T) in a triple-zeta basis, and MP2 in a quadruple-zeta one, in the DFT code (4 atoms): 48 s on 8 vCPUs (AMD EPYC).", "CCSD(T) in a triple-zeta basis, and MP2 in a quadruple-zeta one, in the DFT code (5 atoms): 16 s on 4 vCPUs (AMD EPYC).", "PBE0-D3(BJ) single points of the two unrelaxed fragments, in the DFT code (4 atoms): 9 s on 4 vCPUs (AMD EPYC)."]}